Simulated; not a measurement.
{"formula": "Y3O3Te", "space_group": "R-3", "property": "effective masses", "method": {"name": "r²SCAN without spin–orbit coupling or phonons, as the bare bands' conductivity masses, averaged over each edge's carriers at 300 K", "program": "The DFT code and BoltzTraP2 26.3.1"}, "notes": ["A carrier's mass is the harmonic mean over directions.", "The distance to the next band is the least at one k-point, among the states within 0.1 eV of the edge.", "Coordinates of k are in the reciprocal axes of the conventional cell."], "caution": "Some of these results are doubtful; see the notes after them.", "values": {"electron_mass_mₑ": 0.73, "electron_masses_by_direction_mₑ": {"in the ab plane": 0.54, "along c": 2.5}, "electron_density_of_states_mass_mₑ": 0.87, "effective_density_of_conduction_states_at_300_K_per_cm3": 2e+19, "conduction_bottom_at": "zone-boundary point k = (0, 0, 1.5)", "distance_to_the_next_conduction_band_eV": 0.36, "hole_mass_mₑ": 2.5, "hole_masses_by_direction_mₑ": {"in the ab plane": 1.8, "along c": 11}, "hole_density_of_states_mass_mₑ": 7.1, "effective_density_of_valence_states_at_300_K_per_cm3": 4.7e+20, "valence_top_at": "zone-boundary point k = (0.5, 0, 0.5)", "distance_to_the_next_valence_band_eV": 1.93}, "structure": {"cell": {"a": 6.654, "c": 21.506}, "sites": [["Y", "18f", 0.0006, 0.3277, 0.1011], ["O", "18f", 0.0009, 0.3354, 0.8735], ["Te", "6c", 0, 0, 0.3333]], "relaxed_in": "r²SCAN", "starting_structure": "a calculated one from the Alexandria database"}, "ground_state": {"method": "r²SCAN", "program": "dft", "energy_above_hull_meV_per_atom": 107, "magnetic_order": "none"}, "notes_on_the_results": {"notes": ["The gap of these bands, 0.15 eV, is well under HSE06's with spin–orbit coupling, 0.44, so their edges may be other states than the real ones, or have other shapes.", "The remaining notes are on the crystal's structure and ground state.", "In r²SCAN, a gap as narrow as this crystal's is often half the real one, or less."], "on_the_method": {"known_error": "These bands' gap is far from HSE06's, which our tests don't cover, and a light band's mass can then be off by a factor of two or more."}}, "run_times": {"this_property": ["r²SCAN single point with band energies, 5 runs (14 atoms, 98 k-points): from 6 s (bands at 36 k-points) to 16 s (bands at 320 k-points) on 16 vCPUs (AMD EPYC), summing to 65 s.", "BoltzTraP2, band interpolation and Boltzmann transport (14 atoms, 3 bands, 535 irreducible k-points): 4 s on 4 vCPUs (Intel Xeon).", "Together these used 18 vCPU-minutes."]}}